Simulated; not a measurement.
{"formula": "Sc2CAs", "space_group": "P6_3/mmc", "property": "relaxed structure and formation energy", "method": {"name": "r²SCAN", "program": "dft", "known_error": "On compounds other than oxides and halides in our tests, it missed measured formation enthalpies by 0.06 eV per atom and volumes by 1.6% on average. Its competing phases and elements may have used any of our builds. Put on one zero, their energies agreed within 0.13 meV per atom in nine of ten, but about one magnetic run in fifty ended in another state."}, "notes": ["A learned potential took the relaxation's first steps, and DFT finished it. No distortion of lower symmetry was looked for, except any that an order of spins or orbitals brings, so the crystal may be unstable against one.", "The hull is built from a list of measured and predicted phases of these elements, in the same method. Most of those were relaxed by a learned potential and then loosely by DFT, which in a few left the potential's cell as it was.", "In our tests the cohesive energies of 22 transition metals missed by 0.4 eV per atom on average, and a compound carries its elements' errors in proportion.", "The states at the Fermi level are averaged over about 0.1 eV.", "Our list of phases has no other structure of this formula, so none was compared."], "values": {"formation_energy_eV_per_atom": -0.98, "energy_above_hull_meV_per_atom": 122, "cohesive_energy_eV_per_atom": 5.61, "band_gap_eV": 0.0, "states_at_fermi_level_per_eV_per_atom": 0.24, "unenhanced_sommerfeld_coefficient_mJ_per_K2_per_mol_of_atoms": 0.58, "density_g_per_cm3": 4.51, "volume_Å3_per_atom": 16.28, "magnetic_order": "none", "dimensions_of_bonding": 3, "is_polar": false, "nearest_neighbours_Å": {"Sc–C": 2.31, "Sc–As": 2.84}, "neighbours": {"Sc": "3 C at 2.31 Å, 3 As at 2.84 Å and 9 Sc (3 at 3.14 and 6 at 3.39 Å) [ScC₃As₃ octahedron, angles 73 to 95°]", "C": "6 Sc at 2.31 Å", "As": "6 Sc at 2.84 Å"}, "lowest_mixture_of_other_formulas": [{"formula": "ScAs", "space_group": "Fm-3m", "share_of_atoms": 0.417, "formation_energy_eV_per_atom": -1.593, "structure_is_from": "the Materials Project"}, {"formula": "Sc3C4", "space_group": "P4/mnc", "share_of_atoms": 0.292, "formation_energy_eV_per_atom": -0.554, "structure_is_from": "the Materials Project"}, {"formula": "Sc4C2As", "space_group": "Cmcm", "share_of_atoms": 0.292, "formation_energy_eV_per_atom": -0.945, "structure_is_from": "OQMD"}], "energy_above_that_mixture_meV_per_atom": 122}, "structure": {"cell": {"a": 3.385, "c": 13.127}, "sites": [["Sc", "4f", "1/3", "2/3", 0.5935], ["C", "2a", 0, 0, 0], ["As", "2c", "1/3", "2/3", 0.25]], "relaxed_in": "r²SCAN", "before_relaxation": {"source": "a calculated one from the Alexandria database", "space_group": "P6_3/mmc", "cell": {"a": 3.375, "c": 13.303}, "sites": [["Sc", "4f", "1/3", "2/3", 0.5925], ["C", "2a", 0, 0, 0], ["As", "2c", "1/3", "2/3", 0.25]]}}, "notes_on_the_results": {"notes": ["Through its 3 C and 3 As, Sc shares a face with 1 Sc, edges with 9 Sc, and corners with 9 Sc (Sc–C/As–Sc 140 to 180°).", "The formation energy is relative to hcp Sc (ferromagnetic in r²SCAN, unlike the real metal; the moments lower that metal by about 40 meV per Sc atom), graphite and black As (not its usual form).", "No lower state came from starting with parallel spins."]}, "run_times": {"relaxation_and_ground_state": ["The learned potential PET-MAD, first guess at the structure, which DFT may not use (8 atoms): 11 s on 4 vCPUs (AMD EPYC).", "r²SCAN single point, 5 runs (8 atoms): from 7 s (363 k-points, light settings) to 17 s (900 k-points) on 4 vCPUs (Intel Xeon), summing to 53 s.", "r²SCAN relaxation (8 atoms, 363 k-points, 6 steps): 16 s on 4 vCPUs (Intel Xeon).", "r²SCAN single point with band energies (8 atoms, 432 k-points, bands at 144 k-points): 16 s on 4 vCPUs (Intel Xeon).", "Together these used 6.4 vCPU-minutes."]}}